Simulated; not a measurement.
{"reaction": "RhCp(CO)(PF3) → RhCp(CO) + PF3", "what": "Loss of PF3 from carbonyl(cyclopentadienyl)(trifluorophosphine)rhodium as a neutral molecule, in the gas", "ligands": {"Cp": "cyclopentadienyl", "CO": "carbonyl", "PF3": "trifluorophosphine"}, "about": "Each species is calculated as one uncharged molecule in vacuum, in its lowest form found, whatever its form in a real solid, liquid or vapour. Molecules are chosen to fill series, and some have never been made.", "series": ["Loss of PF3 from MCp(CO)(PF3) as a neutral molecule, in the gas", "Loss of L from RhCp(CO)L as a neutral molecule, in the gas"], "method": {"program": "The DFT code, in Gaussian basis sets, with all electrons and scalar relativity (X2C).", "structures": "Shapes, conformers and spins were searched with the learned potential OrbMol-v2. The lowest few of each spin were then relaxed in PBE0-D3(BJ), which also gave the harmonic vibrations. That used x2c-TZVPPall on C and H, and the energies' basis on other atoms.", "energies": "Single points on those structures, each with a search for lower electronic states, in x2c-TZVPPall (quadruple zeta from K on) with added diffuse functions, and with no counterpoise correction. Open shells are unrestricted, and so is a singlet where that lowers it. Each species has the spin that is lowest in ωB97M-V, which is the main method. ωB97M(2) is a double hybrid. Its second-order term can fail badly for a partly filled d shell, above all in the first row.", "CCSD(T)": "On restricted Hartree–Fock orbitals, in x2c-TZVPPall, plus MP2's change on going to x2c-QZVPPall with added diffuse functions. Hf to Hg instead have cc-pwCVTZ-PP and cc-pwCVQZ-PP, with core potentials. The valence is correlated, with any shells just under it, and the rest is frozen. It isn't extrapolated to a complete basis.", "thermal_terms": "An ideal gas at 1 bar, of rigid rotors with PBE0-D3(BJ)'s unscaled harmonic vibrations. The entropy of modes under about 100 cm⁻¹ is damped by Grimme's formula. Only one conformer counts, so entropies and free energies of floppy molecules are rough. All the methods share these terms, and the spin–orbit shift.", "charges_and_bond_orders": "Intrinsic charges and spin populations come from the DFT code's own form of intrinsic atomic orbitals, and bond orders are Wiberg–Mayer indices in similar orbitals.", "spin_orbit_coupling": "Its shift is that of self-consistent two-component PBE0, in a triple-zeta basis with spin–orbit core potentials on heavy atoms. A light degenerate radical has its first-order lowering instead, and a free F, Cl or Br atom has its hydride's shift plus that lowering (an atom's from the DFT code's built-in PBE atom)."}, "check_against_measurements": "This reaction counts as unchecked, as the check had too few cases like it. On 25 measured binding enthalpies of neutral ligands (mostly CO on transition metals, and amines and ethers on group 13), ωB97M-V is off by a mean of 13 kJ/mol (12%), and misses the marks that were set beforehand.", "check_of_the_search": "Of 139 random reactions that were searched again, with 2.5 times the effort and other random starts, 0 of 263 species and 2 of 32 saddles came out over 4 kJ/mol lower. The largest fall in a barrier was 41 kJ/mol (13%). The reaction enthalpies moved by a mean of 0.1 kJ/mol (0.04%). That leaves out 1 whose repeat hadn't ended.", "doubts": ["Some of these results are doubtful; see the notes after them."], "products_less_reactants": {"enthalpy_at_298_K_kJ_per_mol": {"ωB97M-V": 223.1, "PBE0-D3(BJ)": 238.0, "r²SCAN-D4": 247.0, "ωB97M(2)": 246.3, "CCSD(T)": 240.4}, "agreement": "The 5 values agree on its sign. They span 24 kJ/mol, or 11% of ωB97M-V's.", "its_parts_kJ_per_mol": {"ωB97M-V electronic energy": 233.5, "spin–orbit shift": -0.9, "PBE0-D3(BJ) zero-point energy": -10.5, "heating to 298 K": 0.8}, "PBE0-D3(BJ)_entropy_at_298_K_J_per_mol_K": 176, "ωB97M-V_Gibbs_energy_at_1_bar_kJ_per_mol": {"298 K": 171, "500 K": 133, "700 K": 96}, "D3(BJ)_dispersion's_part_of_PBE0's_value_kJ_per_mol": 15.7}, "the_broken_bond_in_PBE0-D3(BJ)": {"ligand": "PF3", "distances_Å": {"Rh–P": 2.127}, "bond_order": 0.89, "relaxed_force_constant_N_per_m": 282, "ligand's_intrinsic_charge_e": 0.12, "ligand's_Bader_charge_e": 0.07, "electronic_energy_to_part_the_unrelaxed_fragments_kJ_per_mol": 254, "their_relaxation_afterwards_kJ_per_mol": {"the rest": -5, "the ligand": -1}}, "ceilings_on_the_rate": {"method": "A rough ceiling, as no path was searched: the equilibrium constant, times the rate at which the two products would rejoin if every collision of hard spheres 5 Å across did so, and at most kT/h. A barrier to rejoining, a change of spin or the need to line up makes the real rate lower, perhaps by powers of ten. It's the forward rate alone, in the high-pressure limit, so a small molecule at a reactor's pressure can be far slower, and a surface far faster. The rates aren't checked against measurements, and an error of 10 kJ/mol changes one 8-fold at 300 °C. The methods share their entropies, whose error can be tenfold too, and isn't in the spread.", "200 °C": {"log10_of_the_rate_per_s": {"ωB97M-V": -5.6, "PBE0-D3(BJ)": -7.2, "r²SCAN-D4": -8.2, "ωB97M(2)": -8.1, "CCSD(T)": -7.5}, "spread_across_methods_in_powers_of_ten": 2.6, "in_ωB97M-V": {"set_by": "the products' parting", "ΔH_kJ_per_mol": 221, "log10_of_the_prefactor_of_exp(−ΔH/RT)_per_s": 18.9}}, "300 °C": {"log10_of_the_rate_per_s": {"ωB97M-V": -1.2, "PBE0-D3(BJ)": -2.6, "r²SCAN-D4": -3.4, "ωB97M(2)": -3.4, "CCSD(T)": -2.8}, "spread_across_methods_in_powers_of_ten": 2.2, "in_ωB97M-V": {"set_by": "the products' parting", "ΔH_kJ_per_mol": 220, "log10_of_the_prefactor_of_exp(−ΔH/RT)_per_s": 18.8}}, "400 °C": {"log10_of_the_rate_per_s": {"ωB97M-V": 1.8, "PBE0-D3(BJ)": 0.6, "r²SCAN-D4": -0.1, "ωB97M(2)": 0.0, "CCSD(T)": 0.4}, "spread_across_methods_in_powers_of_ten": 1.9, "in_ωB97M-V": {"set_by": "the products' parting", "ΔH_kJ_per_mol": 219, "log10_of_the_prefactor_of_exp(−ΔH/RT)_per_s": 18.7}}}, "species": [{"species": "RhCp(CO)(PF3)", "name": "carbonyl(cyclopentadienyl)(trifluorophosphine)rhodium", "formula": "C6H5F3OPRh", "spin": "singlet", "spins_tried": ["singlet", "triplet"], "starts_relaxed": {"by the learned potential": 30, "by DFT, until clearly higher": 6}, "in_PBE0-D3(BJ)": {"bonds_to_the_centre": [{"ligand": "Cp", "count": 1, "binds": "by 5 of its 5 possible donor atoms", "distances_Å": {"Rh–C": [2.217, 2.261, 2.267, 2.285, 2.286]}, "sum_of_those_bonds'_orders": 0.96, "ligand's_intrinsic_charge_e": -0.37}, {"ligand": "CO", "count": 1, "distances_Å": {"Rh–C": 1.845}, "bond_order": 1.04, "relaxed_force_constant_N_per_m": 343, "ligand's_intrinsic_charge_e": -0.11}, {"ligand": "PF3", "count": 1, "distances_Å": {"Rh–P": 2.127}, "bond_order": 0.89, "relaxed_force_constant_N_per_m": 282, "ligand's_intrinsic_charge_e": 0.12}], "angles_degrees": {"C–Rh–Cp": [136], "C–Rh–P": [90], "Cp–Rh–P": [134]}, "centre's_charge_e": {"intrinsic": 0.36, "Bader": 0.26}, "dipole_moment_D": 2.97, "highest_filled_level_eV": -6.15, "orbital_gap_eV": 4.89, "zero_point_energy_kJ_per_mol": 272.6, "entropy_at_298_K_J_per_mol_K": 462, "strongest_harmonic_infrared_bands_[cm⁻¹,km/mol]": [[810, 75], [871, 236], [888, 302], [902, 293], [2112, 866]], "atoms_Å": "Rh 0.000 0.000 0.000; C 0.525 -1.209 1.783; C 1.487 -1.548 0.784; C 2.181 -0.370 0.465; C 1.707 0.685 1.325; C 0.717 0.155 2.166; H -0.164 -1.898 2.249; H 1.617 -2.516 0.328; H 2.960 -0.271 -0.274; H 2.072 1.700 1.330; H 0.167 0.685 2.926; C -0.080 1.107 -1.474; O -0.125 1.793 -2.385; F -2.354 -2.094 -0.561; P -2.019 -0.583 -0.328; F -3.079 -0.348 0.800; F -2.835 0.005 -1.518"}}, {"species": "RhCp(CO)", "name": "carbonyl(cyclopentadienyl)rhodium", "formula": "C6H5ORh", "spin": "singlet", "spins_tried": ["singlet", "triplet"], "electronic_energies_of_other_low_spins_over_this_one_kJ_per_mol": {"triplet": {"ωB97M-V": 8.7, "PBE0-D3(BJ)": 3.5, "r²SCAN-D4": 1.0, "ωB97M(2)": 16.2}}, "starts_relaxed": {"by the learned potential": 82, "by DFT, until clearly higher": 2}, "in_PBE0-D3(BJ)": {"bonds_to_the_centre": [{"ligand": "Cp", "count": 1, "binds": "by 5 of its 5 possible donor atoms", "distances_Å": {"Rh–C": [2.115, 2.259, 2.259, 2.307, 2.308]}, "sum_of_those_bonds'_orders": 1.35, "ligand's_intrinsic_charge_e": -0.33}, {"ligand": "CO", "count": 1, "distances_Å": {"Rh–C": 1.829}, "bond_order": 1.17, "relaxed_force_constant_N_per_m": 320, "ligand's_intrinsic_charge_e": -0.15}], "angles_degrees": {"C–Rh–Cp": [137]}, "centre's_charge_e": {"intrinsic": 0.49, "Bader": 0.39}, "dipole_moment_D": 2.36, "highest_filled_level_eV": -5.4, "orbital_gap_eV": 2.83, "zero_point_energy_kJ_per_mol": 239.7, "entropy_at_298_K_J_per_mol_K": 364, "strongest_harmonic_infrared_bands_[cm⁻¹,km/mol]": [[565, 19], [788, 72], [1030, 21], [1388, 12], [2065, 1076]], "atoms_Å": "Rh 0.000 0.000 0.000; C 1.709 1.435 -0.586; C 0.484 2.105 -0.661; C -0.117 2.011 0.646; C 0.835 1.415 1.550; C 1.925 1.011 0.772; H 2.392 1.267 -1.405; H 0.049 2.567 -1.531; H -1.059 2.452 0.933; H 0.705 1.276 2.610; H 2.794 0.477 1.127; C -1.739 -0.560 0.103; O -2.834 -0.896 0.172"}}, {"species": "PF3", "name": "phosphorus trifluoride", "formula": "F3P", "smiles": "FP(F)F", "spin": "singlet"}], "notes_on_the_results": {"doubts": ["The DFT code warned of RhCp(CO) in r²SCAN-D4 (changed spin), so that method's value is less sure.", "In ωB97M-V the triplet of RhCp(CO) is only 9 kJ/mol higher, which is too little to be sure of its spin."]}, "run_times": ["search over shapes, conformers and spins, with the learned potential OrbMol-v2, 3 runs (4 to 17 atoms): 13 to 181 s each on 4 vCPUs (AMD EPYC, Intel Xeon).", "PBE0-D3(BJ) relaxations and vibrations, in the DFT code, 2 runs (13 to 17 atoms): 498 to 1,982 s each on 8 vCPUs (AMD EPYC).", "single points in four functionals, with PBE0's charges and bond orders, in the DFT code, 3 runs (13 to 17 atoms): 153 to 259 s each on 8 vCPUs (AMD EPYC).", "PBE0-D3(BJ) relaxations and vibrations, in the DFT code (4 atoms): 23 s on 4 vCPUs (AMD EPYC).", "single points in four functionals, with PBE0's charges and bond orders, in the DFT code (4 atoms): 13 s on 4 vCPUs (AMD EPYC).", "PBE0 single points without and with spin–orbit coupling, in the DFT code (17 atoms): 28 s on 8 vCPUs (AMD EPYC).", "CCSD(T) in a triple-zeta basis, and MP2 in a quadruple-zeta one, in the DFT code (17 atoms): 27 s on one H200.", "PBE0 single points without and with spin–orbit coupling, in the DFT code, 2 runs (4 to 13 atoms): 4 to 126 s each on 4 vCPUs (AMD EPYC).", "CCSD(T) in a triple-zeta basis, and MP2 in a quadruple-zeta one, in the DFT code (13 atoms): 193 s on 16 vCPUs (AMD EPYC).", "CCSD(T) in a triple-zeta basis, and MP2 in a quadruple-zeta one, in the DFT code (4 atoms): 8 s on 4 vCPUs (AMD EPYC).", "PBE0-D3(BJ) single points of the two unrelaxed fragments, in the DFT code (13 atoms): 39 s on 8 vCPUs (AMD EPYC)."]}